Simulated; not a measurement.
{"formula": "ScRu3Al2", "space_group": "Cmmm", "property": "Bader charges", "method": {"name": "r²SCAN, with Bader's analysis of the density", "program": "our DFT code", "known_error": "In our tests on over 100 crystals, our DFT code's and VASP's mean charges of an element differed by 0.01 e in the median, and by about 0.3 e at most, in perchlorates, where our DFT code's match a calculation with all the electrons."}, "notes": ["Sites are numbered by element in the order of the structure's list, and are given only where an element's atoms differ by 0.05 e or more.", "A Bader charge is not an oxidation state: in a salt it's usually smaller, and in an alloy it also counts how the atoms share the space.", "Our own script averages the atoms' charges, and gives any maximum of the density on a bond between two like atoms of a non-metal or metalloid to those atoms.", "Electrons between the atoms, as in an electride, count as an atom's unless the density has a maximum there."], "caution": "The crystal's structure or ground state is in some doubt; see the notes after the results.", "structure": {"cell": {"a": 4.302, "b": 12.923, "c": 3.088}, "sites": [["Sc", "2a", 0, 0, 0], ["Ru", "2c", 0.5, 0, 0.5], ["Ru", "4j", 0, 0.1775, 0.5], ["Al", "4i", 0, 0.3367, 0]], "relaxed_in": "r²SCAN", "starting_structure": "a calculated one from the Alexandria database"}, "values": {"mean_charges_e": {"Sc": 1.5, "Ru": -1.73, "Al": 1.84}, "charges_of_unlike_sites_e": {"Ru1": -1.78, "Ru2": -1.7}, "mean_basin_volumes_Å3": {"Sc": 9.3, "Ru": 21.5, "Al": 6.0}}, "ground_state": {"method": "r²SCAN", "program": "our DFT code", "energy_above_hull_meV_per_atom": 9, "magnetic_order": "ferromagnetic", "kind_of_order_is_decided_in_this_method": false}, "notes_on_the_results": {"notes": ["The remaining notes are on the crystal's structure and ground state.", "The magnetic order is undecided, since the lowest states are too close to rank with confidence. DFT often gives a metal weak moments that the real one lacks, so this one's may not be real."]}, "run_times": {"this_property": ["Our DFT code, r²SCAN single point with Bader charges (6 atoms, 1,080 k-points, spin-polarised): 79 s on 4 vCPUs (AMD EPYC)."]}}